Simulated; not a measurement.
{"formula": "HgS", "space_group": "F-43m", "property": "point defect", "of": {"defect": "interstitial H"}, "method": {"name": "HSE06 supercell at one k-point, with the atoms held where r²SCAN+rVV10 left them after a search in PBEsol, and corrected for its size", "program": "VASP 6.6.1, with our DFT code for the band gap and the permittivities, and pydefect 0.10.1 for the correction", "known_error": "Hydrogen's levels were 0.09 eV from measured ones on average in eight semiconductors; those tests had no host whose gap r²SCAN closes."}, "notes": ["A shallow level's depth isn't the hybrid's own, since the model takes its mass and permittivity from the study in r²SCAN.", "The remaining notes are on the crystal's structure and ground state.", "A real form can lie above another if it is made at high pressure or temperature. DFT can also misrank two forms, as r²SCAN puts rutile above anatase, and hcp Co above bcc."], "caution": "Some of these results are doubtful; see the notes after them.", "values": {"host_band_gap_eV": 0.39, "stable_charges": [1, 0], "transition_levels": [{"charges": "+1/0", "above_valence_band_eV": 0.39, "below_conduction_band_eV": 0.0, "kind": "shallow donor"}]}, "structure": {"cell": {"a": 5.895}, "sites": [["Hg", "4a", 0, 0, 0], ["S", "4c", 0.25, 0.25, 0.25]], "relaxed_in": "r²SCAN+rVV10", "starting_structure": "a measured one from the Crystallography Open Database"}, "ground_state": {"method": "r²SCAN+rVV10", "program": "our DFT code", "energy_above_hull_meV_per_atom": 42, "magnetic_order": "none"}, "notes_on_the_results": {"notes": ["Charges from +1 to −1 were calculated, in a supercell of 54 atoms whose images lie 12.5 Å apart. There, at one mean-value k-point, away from Γ, VASP relaxed twelve defect structures with PBEsol, and then, with r²SCAN+rVV10, the best at each charge that the defect held. A relaxation stops, often at its first step in the second functional, once it is predicted to gain under 4 meV more in the first or 8 meV in the second, and that gain is counted. One that runs out of steps may have up to 50 meV left. The size correction (after Kumagai and Oba) uses a static permittivity of 18.9, from our DFT code's perturbation theory with r²SCAN. That functional gives this crystal next to no gap, so the permittivity is a rough one, from a coarse k-mesh that avoids the points of high symmetry, and with the response to a field in HSE06.", "VASP then ran HSE06 on two of the defect's structures and on the perfect cell, with the atoms held. Those are the states that were stable in r²SCAN or might become so, and the hybrid hasn't tested any other charge. The valence-band top is the perfect cell's highest level, moved by r²SCAN's step from its k-point to the true top, and the gap of 0.4 eV is HSE06's by our DFT code. Spin–orbit coupling is left out, and may narrow that gap by up to a few tenths of an eV.", "As the Fermi level rises through the gap, the defect's charge goes from +1 to 0. (+1/0) is shallow: no deeper state of its electron was found, and a hydrogen-like model with a calculated band mass of 0.078 free-electron masses binds it by under 0.01 eV. No negative state was found to be stable in the gap.", "Counting from the valence-band top, the study from r²SCAN+rVV10's energies, in the same gap, has (+1/0) shallow, under 0.01 eV from the conduction-band bottom by a hydrogen-like model.", "At a charge of +1, it has 1 S at 1.34 Å.", "In HSE06 some of the charge is in a band at a charge of 0, so that state is left out.", "These further numbers aren't settled. A state at a charge of 0 isn't counted, since some of the charge is in a band. If it is counted, then by HSE06's own states, at +1 and 0, (+1/0) lies 1.19 eV inside the conduction band. The energy of so spread an electron depends on the cell. At its one k-point, the perfect crystal's lowest empty level lies 1.36 eV above the conduction-band bottom, and the electron gains up to 0.09 eV by exchange with itself.", "With so narrow a gap in r²SCAN the bands are far from parabolic, so the band mass is rough, and so is a shallow level's depth. Only the nearest neighbours are listed, so longer bonds may be left out.", "In r²SCAN+rVV10 the crystal's bands meet or nearly do, so its step to the valence-band top is rough.", "The remaining notes are on the crystal's structure and ground state.", "The crystal lies 42 meV per atom above another structure of this formula, a measured one (COD 9012082) in space group P3_221.", "The ground state's bands, in r²SCAN+rVV10, touch or overlap only slightly, and that functional can close a real gap."]}, "run_times": {"this_property": ["Our DFT code, r²SCAN single point, 2 runs (2 atoms): 3 s (6×6×6 k-mesh) and 6 s (16×16×16 k-mesh) on 4 vCPUs (AMD EPYC).", "Our DFT code, r²SCAN single point with band energies, 4 runs (2 atoms): from 3 s (1,024 k-points, bands at 2 k-points) to 8 s (1,024 k-points, bands at 413 k-points) on 4 vCPUs (AMD EPYC), summing to 21 s.", "Our DFT code, HSE06 single point (2 atoms, 7×7×7 k-mesh): 6 s on 16 vCPUs (AMD EPYC).", "Our DFT code, HSE06 single point with band energies, 2 runs (2 atoms, 7×7×7 k-mesh, bands at 2 k-points): 10 to 11 s each on 16 vCPUs (AMD EPYC).", "Our DFT code, r²SCAN DFPT permittivity and Born charges with their ground state, stopped by an error (2 atoms, 6×6×6 k-mesh): 4 s on 16 vCPUs (AMD EPYC).", "Our DFT code, HSE06 DFPT permittivity and Born charges with their ground state (2 atoms, 6×6×6 k-mesh): 3.8 min on 16 vCPUs (AMD EPYC).", "Our DFT code, r²SCAN DFPT Γ-point phonons with their ground state (2 atoms, 6×6×6 k-mesh): 19 s on 4 vCPUs (AMD EPYC).", "pydefect, finite-size charge corrections, 13 runs: 2 to 3 s each on 4 vCPUs, summing to 37 s.", "Its runs, timed or not, include those on the perfect crystal, and the semilocal search for the defect's structures."]}}